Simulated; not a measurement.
{"formula": "NpPd2Ge2", "space_group": "I4/mmm", "property": "a calculation that gave no result", "of": {"calculation": "the Raman spectrum"}, "method": {"name": "the Raman spectrum, for the crystal as relaxed in r²SCAN", "program": "dft"}, "notes": ["The remaining notes are on the crystal's structure and ground state.", "A partly filled 5f shell has several states in r²SCAN, and a calculation can end in one that is up to 0.1 eV per atom above the lowest, with another gap and another ranking of the magnetic orders. In our tests, r²SCAN's volumes for metals with moments on uranium, plutonium or americium ran from 6% too small to 15% too large.", "The ground state's moments on neptunium are the spins alone, without the orbital moments that spin–orbit coupling brings. The real moments on neptunium, and their order, may be quite different, and in many such metals they vanish.", "DFT can miss strong correlation in the 5f bands of neptunium, so the real states at the Fermi level may be quite different.", "r²SCAN can give a metal moments that are too large, or that the real one lacks, and can choose the wrong order."], "caution": "The crystal's structure or ground state is in some doubt; see the notes after the results.", "structure": {"cell": {"a": 4.288, "c": 10.184}, "sites": [["Np", "2a", 0, 0, 0], ["Pd", "4d", 0, 0.5, 0.25], ["Ge", "4e", 0, 0, 0.3797]], "relaxed_in": "r²SCAN", "starting_structure": "a calculated one from the Materials Project"}, "ground_state": {"method": "r²SCAN", "program": "dft", "energy_above_hull_meV_per_atom": 0, "magnetic_order": "antiferromagnetic"}, "notes_on_the_results": {"notes": ["The electrons, or their response, did not reach self-consistency.", "The remaining notes are on the crystal's structure and ground state.", "In its magnetic order, a distortion strains the crystal by up to 0.7% and shifts atoms by up to 0.01 Å, which is averaged out in the structure that is given."]}, "run_times": {"this_calculation": ["r²SCAN finite-difference Γ-point phonons with their ground state, with its SCF unconverged, 2 runs (10 atoms, 480 k-points, spin-polarised): 6.3 to 80 min each on 16 vCPUs (Intel Xeon)."]}}